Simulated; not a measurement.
{"material": "ZrB₁₂ on 3C-SiC(110)", "family": "contacts to silicon carbide", "design": {"semiconductor": "3C-SiC", "face": "(110)", "contact": "ZrB12"}, "name": "ZrB₁₂ on 3C-SiC(110)", "semiconductor": "3C-SiC", "semiconductor_face": "(110)", "contact": "ZrB12", "contact_structure": "relaxed from COD 8100741", "contact_space_group": "Fm-3m", "spin": "none, so any magnetic order is left out", "terminating_element": null, "segregated_element": null, "method": "Periodic cells of alternating semiconductor and contact, each with two interfaces and its own orientation of the contact, which takes the strain. The learned potential PET-MAD chose each cell's endings and arrangement. Our DFT code then relaxed all but the semiconductor's middle in r²SCAN (PAW, 480 eV). A barrier joins r²SCAN's Fermi level to the bulk's HSE06 band edges through the electrostatic potential in that middle, with spin–orbit coupling in the valence edge. It and the interface energy are means of the cell's two interfaces. The interface energy is against the bulk semiconductor and the strained contact, whose strain energy is the learned potential's, at the chemical potentials given, which are in the middle of any range that is left free, and against the pure element for any added atoms. That with no reservoir has each cell at the potentials that favour it least, of those that the two crystals allow. A relaxation has settled once its forces are under 0.12 eV/Å and the next step promises under 0.03 eV, or once they are under 0.35 eV/Å and two steps have gained under 0.03 eV.", "check_against_measurements": {"summary": "This method failed its comparison with measurements on such contacts. Against 8 published barriers of cleanly laid or reacted contacts on bare 6H-SiC, it was 0.39 eV off (root mean square), and 0.18 eV too high on average. Seven more, on oxygen-covered 3C-SiC, were 0.71 eV too low. Over all 15, the difference between two contacts was 0.51 eV off, which is worse than the 0.41 eV of predicting none, and had the right sign in only 12 of 23 pairs that differ by 0.2 eV or more. Most compounds, and interface energies, are unchecked. The calculated gaps are 0.11 to 0.14 eV under the measured ones in Hara's thesis (Kyoto University). So these values are this method's, and aren't known to be a real contact's.", "properties": {}}, "notes": ["with one cell, the barrier is that of the arrangement found, and another search could give a different one", "every interface is clean and at 0 K; the search lets the outer 3 to 4 Å of each crystal mix, which for a reactive metal can take up most or all of the contact, as that may be only 11 Å thick", "the search is short and can miss the lowest arrangement, and the barriers have no image lowering or band bending", "the k-mesh is shifted to leave out the zone's centre, so states at a band's very edge aren't sampled; a negative barrier means that the Fermi level lies in the band, and its size is rough", "VASP supplied the band edges' small steps from the k-mesh to the true extrema, and the spin–orbit shift"], "electron_barrier_eV": 0.46, "hole_barrier_eV": 1.77, "hse06_band_gap_eV": 2.22, "interface_energy_J_per_m2": 2.15, "interface_energy_with_no_reservoir_J_per_m2": 2.44, "values_are": "means over the cells", "cells_without_a_result": 0, "barrier_standard_error_eV": 0.27, "barrier_standard_error_is": "from the 0.27 eV by which such a contact's cells usually scatter", "chemical_potentials_against_the_elements_eV": {"Si": -0.36, "C": -0.36, "Zr": -1.48, "B": -0.12}, "cells": [{"contact_face": "(110)", "contact_strains_percent": [2.0, 2.0], "area_angstrom2": 40.2, "formula": "C45B60Si45Zr4", "electron_barrier_eV": 0.46, "hole_barrier_eV": 1.77, "interface_energy_J_per_m2": 2.15, "k_mesh": [6, 4, 1], "largest_force_eV_per_angstrom": 0.068, "relaxation_settled": true, "thickest_mixed_layer_angstrom": 0.0, "contact_atoms": 64, "contact_atoms_over_3.6_angstrom_from_the_semiconductors": 38, "structure_from_the_learned_potential": {"lattice_angstrom": [[3.079, 4.354, 0.0], [-6.157, 4.354, 0.0], [-1.543, -0.015, 35.936]], "species": ["B", "B", "B", "B", "B", "Zr", "B", "B", "B", "B", "B", "B", "B", "B", "B", "B", "B", "B", "B", "C", "C", "Si", "C", "Si", "Si", "Si", "C", "Si", "C", "Si", "C", "C", "C", "Si", "Si", "Si", "C", "C", "C", "Si", "Si", "C", "Si", "Si", "C", "Si", "C", "Si", "C", "Si", "C", "Si", "C", "Si", "C", "Si", "C", "Si", "C", "Si", "C", "Si", "C", "Si", "C", "Si", "C", "Si", "C", "Si", "C", "Si", "C", "Si", "C", "Si", "C", "Si", "C", "Si", "C", "Si", "C", "Si", "C", "Si", "C", "Si", "C", "Si", "C", "Si", "C", "Si", "Si", "C", "C", "C", "Si", "C", "C", "Si", "Si", "Si", "Si", "C", "Si", "C", "C", "B", "B", "B", "B", "B", "B", "B", "B", "B", "B", "B", "B", "B", "Zr", "B", "B", "B", "B", "B", "B", "B", "B", "B", "B", "B", "B", "Zr", "B", "B", "B", "B", "B", "B", "B", "B", "B", "B", "B", "B", "Zr", "B", "B", "B", "B", "B"], "cartesian_positions_angstrom": [[-2.506, 2.359, -15.763], [-1.352, 3.774, -15.691], [-4.446, 3.705, -15.719], [1.679, 3.862, -15.64], [-3.555, 5.271, -15.534], [0.011, 1.558, -15.055], [-1.824, 5.333, -14.925], [-0.762, 6.812, -14.481], [-2.105, 2.426, -14.066], [-4.464, 4.146, -14.017], [-1.31, 3.945, -13.93], [1.632, 3.841, -13.942], [-3.151, 5.378, -13.752], [-1.328, 5.517, -13.265], [1.509, 5.35, -13.135], [-3.742, 6.859, -13.112], [-3.004, 3.667, -13.088], [-2.983, 8.482, -13.084], [0.077, 4.223, -12.876], [-3.003, 7.645, -11.658], [-3.035, 3.237, -11.554], [-1.469, 6.519, -11.529], [-0.04, 3.338, -11.515], [-1.518, 2.142, -11.494], [1.437, 2.279, -11.456], [-3.065, 4.359, -10.058], [-4.623, 5.436, -10.05], [3.066, 4.343, -10.048], [-1.546, 5.45, -9.996], [-0.011, 4.372, -9.975], [-1.529, 1.071, -9.963], [-3.078, 7.616, -8.497], [-3.078, 3.275, -8.491], [-1.537, 6.538, -8.469], [1.536, 2.176, -8.474], [-1.537, 2.179, -8.451], [0.0, 3.264, -8.452], [-4.618, 5.439, -6.939], [-1.538, 5.446, -6.93], [-3.076, 4.354, -6.94], [-0.003, -0.0, -6.94], [-1.54, 1.089, -6.918], [0.001, 4.356, -6.918], [-1.539, 6.532, -5.389], [-3.078, 3.268, -5.394], [-4.618, 6.529, -5.391], [-3.079, 7.619, -5.397], [-1.54, 2.178, -5.383], [0.0, 3.264, -5.385], [-3.079, 4.354, -3.848], [-1.539, 5.442, -3.848], [-6.157, 4.354, -3.848], [-4.618, 5.442, -3.848], [0.0, 4.354, -3.848], [-1.539, 1.088, -3.848], [-1.539, 6.531, -2.309], [-3.079, 3.265, -2.309], [-4.618, 6.531, -2.309], [-3.079, 7.619, -2.309], [-1.539, 2.177, -2.309], [0.0, 3.265, -2.309], [-3.079, 4.354, -0.77], [-1.539, 5.442, -0.77], [-6.157, 4.354, -0.77], [-4.618, 5.442, -0.77], [0.0, 4.354, -0.77], [-1.539, 1.088, -0.77], [-1.539, 6.531, 0.77], [-3.079, 3.265, 0.77], [-4.618, 6.531, 0.77], [-3.079, 7.619, 0.77], [-1.539, 2.177, 0.77], [0.0, 3.265, 0.77], [-3.079, 4.354, 2.309], [-1.539, 5.442, 2.309], [-6.157, 4.354, 2.309], [-4.618, 5.442, 2.309], [0.0, 4.354, 2.309], [-1.539, 1.088, 2.309], [-1.539, 6.531, 3.848], [-3.079, 3.265, 3.848], [-4.618, 6.531, 3.848], [-3.079, 7.619, 3.848], [-1.539, 2.177, 3.848], [0.0, 3.265, 3.848], [-3.082, 4.35, 5.397], [-1.54, 5.437, 5.395], [-6.157, 4.354, 5.38], [-4.619, 5.439, 5.378], [0.002, 4.352, 5.397], [-1.539, 1.09, 5.388], [1.542, 2.174, 6.912], [-3.079, 7.615, 6.912], [-1.537, 2.181, 6.928], [-1.544, 6.526, 6.932], [0.001, 3.271, 6.947], [-3.079, 3.258, 6.954], [-4.607, 5.42, 8.423], [-0.011, 0.015, 8.435], [-1.547, 1.091, 8.452], [-1.545, 5.43, 8.507], [-3.092, 4.338, 8.505], [0.012, 4.353, 8.517], [-1.641, 6.629, 9.912], [-4.596, 6.491, 9.955], [-3.118, 7.686, 9.973], [-1.471, 2.159, 9.987], [0.042, 3.23, 10.012], [-3.005, 3.284, 10.118], [-3.003, 8.569, 11.336], [-2.982, 4.12, 11.545], [0.072, 3.657, 11.546], [-0.66, 6.852, 11.569], [-4.652, 5.343, 11.596], [-1.323, 1.161, 11.723], [-0.074, 5.368, 12.211], [-4.524, 3.832, 12.402], [1.766, 3.941, 12.388], [-1.385, 4.137, 12.475], [0.974, 2.421, 12.527], [-0.759, 2.452, 12.933], [1.254, 5.326, 13.38], [-3.065, 5.903, 13.515], [-0.472, 5.261, 13.995], [-4.478, 3.851, 14.1], [-1.366, 3.691, 14.176], [1.725, 3.763, 14.149], [0.567, 2.349, 14.224], [-5.065, 5.269, 15.027], [-2.942, 8.086, 14.997], [-0.973, 6.666, 14.921], [-2.901, 3.718, 14.988], [0.17, 3.856, 15.051], [-3.452, 5.225, 15.88], [-2.457, 6.634, 15.913], [-1.326, 1.606, 16.048], [0.156, 3.797, 16.738], [-2.909, 3.761, 16.769], [-0.873, 6.648, 16.743], [-5.01, 5.251, 16.796], [-2.962, 8.118, 16.788], [-0.396, 5.251, 17.6], [-1.424, 3.766, 17.608], [0.666, 2.293, 17.656], [1.708, 3.76, 17.626], [-4.462, 3.795, 17.658], [1.163, 5.222, 18.514], [-0.92, 2.278, 18.481], [-2.857, 5.959, 18.35], [-4.449, 3.854, 19.345], [1.712, 3.712, 19.408], [0.559, 2.31, 19.478], [-0.448, 5.266, 19.368], [-1.404, 3.727, 19.398]]}, "structure_relaxed_in_r2scan": {"lattice_angstrom": [[3.079, 4.354, 0.0], [-6.157, 4.354, 0.0], [-1.547, -0.002, 35.912]], "species": ["B", "B", "B", "B", "B", "Zr", "B", "B", "B", "B", "B", "B", "B", "B", "B", "B", "B", "B", "B", "C", "C", "Si", "C", "Si", "Si", "Si", "C", "Si", "C", "Si", "C", "C", "C", "Si", "Si", "Si", "C", "C", "C", "Si", "Si", "C", "Si", "Si", "C", "Si", "C", "Si", "C", "Si", "C", "Si", "C", "Si", "C", "Si", "C", "Si", "C", "Si", "C", "Si", "C", "Si", "C", "Si", "C", "Si", "C", "Si", "C", "Si", "C", "Si", "C", "Si", "C", "Si", "C", "Si", "C", "Si", "C", "Si", "C", "Si", "C", "Si", "C", "Si", "C", "Si", "C", "Si", "Si", "C", "C", "C", "Si", "C", "C", "Si", "Si", "Si", "Si", "C", "Si", "C", "C", "B", "B", "B", "B", "B", "B", "B", "B", "B", "B", "B", "B", "B", "Zr", "B", "B", "B", "B", "B", "B", "B", "B", "B", "B", "B", "B", "Zr", "B", "B", "B", "B", "B", "B", "B", "B", "B", "B", "B", "B", "Zr", "B", "B", "B", "B", "B"], "cartesian_positions_angstrom": [[-2.443, 2.338, -15.757], [-1.352, 3.807, -15.712], [-4.462, 3.771, -15.7], [1.675, 3.812, -15.652], [-3.449, 5.273, -15.578], [0.074, 1.632, -15.019], [-1.775, 5.354, -14.903], [-0.75, 6.815, -14.509], [-2.115, 2.402, -14.055], [-4.472, 4.112, -13.993], [-1.256, 3.916, -13.953], [1.595, 3.814, -13.953], [-3.139, 5.377, -13.772], [-1.315, 5.48, -13.246], [1.537, 5.336, -13.141], [-3.772, 6.823, -13.144], [-2.982, 3.675, -13.077], [-3.002, 8.463, -13.073], [0.089, 4.188, -12.89], [-3.0, 7.628, -11.653], [-3.027, 3.234, -11.546], [-1.461, 6.51, -11.531], [-0.041, 3.334, -11.507], [-1.508, 2.134, -11.493], [1.449, 2.286, -11.454], [-3.064, 4.354, -10.054], [-4.622, 5.433, -10.041], [3.067, 4.34, -10.043], [-1.546, 5.452, -9.99], [-0.015, 4.372, -9.974], [-1.527, 1.068, -9.963], [-3.078, 7.616, -8.492], [-3.079, 3.272, -8.488], [-1.539, 6.537, -8.467], [1.536, 2.177, -8.472], [-1.539, 2.177, -8.452], [-0.002, 3.262, -8.452], [-4.619, 5.438, -6.938], [-1.538, 5.444, -6.929], [-3.076, 4.352, -6.939], [-0.006, -0.0, -6.938], [-1.542, 1.089, -6.917], [0.0, 4.353, -6.919], [-1.539, 6.53, -5.39], [-3.079, 3.267, -5.392], [-4.619, 6.528, -5.392], [-3.079, 7.618, -5.395], [-1.54, 2.177, -5.384], [-0.001, 3.263, -5.383], [-3.079, 4.354, -3.848], [-1.539, 5.442, -3.848], [-6.157, 4.354, -3.848], [-4.618, 5.442, -3.848], [0.0, 4.354, -3.848], [-1.539, 1.088, -3.848], [-1.539, 6.531, -2.309], [-3.079, 3.265, -2.309], [-4.618, 6.531, -2.309], [-3.079, 7.619, -2.309], [-1.539, 2.177, -2.309], [0.0, 3.265, -2.309], [-3.079, 4.354, -0.77], [-1.539, 5.442, -0.77], [-6.157, 4.354, -0.77], [-4.618, 5.442, -0.77], [0.0, 4.354, -0.77], [-1.539, 1.088, -0.77], [-1.539, 6.531, 0.77], [-3.079, 3.265, 0.77], [-4.618, 6.531, 0.77], [-3.079, 7.619, 0.77], [-1.539, 2.177, 0.77], [0.0, 3.265, 0.77], [-3.079, 4.354, 2.309], [-1.539, 5.442, 2.309], [-6.157, 4.354, 2.309], [-4.618, 5.442, 2.309], [0.0, 4.354, 2.309], [-1.539, 1.088, 2.309], [-1.539, 6.531, 3.848], [-3.079, 3.265, 3.848], [-4.618, 6.531, 3.848], [-3.079, 7.619, 3.848], [-1.539, 2.177, 3.848], [0.0, 3.265, 3.848], [-3.083, 4.352, 5.397], [-1.54, 5.439, 5.395], [-6.159, 4.356, 5.38], [-4.62, 5.442, 5.378], [0.001, 4.352, 5.397], [-1.541, 1.091, 5.388], [1.539, 2.176, 6.912], [-3.083, 7.617, 6.911], [-1.54, 2.184, 6.925], [-1.547, 6.529, 6.931], [-0.001, 3.272, 6.947], [-3.081, 3.259, 6.95], [-4.611, 5.422, 8.424], [-0.02, 0.019, 8.434], [-1.549, 1.101, 8.449], [-1.544, 5.432, 8.501], [-3.094, 4.342, 8.499], [0.013, 4.354, 8.514], [-1.634, 6.64, 9.913], [-4.591, 6.488, 9.952], [-3.123, 7.689, 9.967], [-1.467, 2.158, 9.99], [0.047, 3.234, 10.006], [-3.006, 3.277, 10.11], [-2.995, 8.543, 11.348], [-3.007, 4.11, 11.531], [0.092, 3.677, 11.537], [-0.699, 6.823, 11.603], [-4.625, 5.337, 11.6], [-1.32, 1.128, 11.705], [-0.066, 5.377, 12.232], [-4.567, 3.814, 12.411], [1.816, 3.918, 12.411], [-1.399, 4.113, 12.452], [0.958, 2.403, 12.514], [-0.756, 2.462, 12.968], [1.298, 5.354, 13.362], [-3.01, 5.984, 13.479], [-0.375, 5.273, 14.038], [-4.488, 3.812, 14.11], [-1.39, 3.771, 14.159], [1.721, 3.806, 14.17], [0.628, 2.337, 14.216], [-5.03, 5.265, 15.032], [-2.956, 8.123, 15.009], [-0.887, 6.657, 14.944], [-2.897, 3.756, 14.985], [0.139, 3.79, 15.051], [-3.43, 5.244, 15.874], [-2.428, 6.658, 15.879], [-1.344, 1.64, 15.94], [0.17, 3.807, 16.73], [-2.887, 3.784, 16.763], [-0.859, 6.66, 16.74], [-4.985, 5.266, 16.794], [-2.945, 8.128, 16.781], [-0.367, 5.266, 17.577], [-1.405, 3.774, 17.59], [0.68, 2.307, 17.631], [1.731, 3.784, 17.608], [-4.448, 3.807, 17.641], [1.188, 5.244, 18.497], [-0.889, 2.304, 18.491], [-2.883, 5.993, 18.431], [-4.481, 3.788, 19.32], [1.719, 3.755, 19.386], [0.651, 2.302, 19.427], [-0.412, 5.264, 19.339], [-1.418, 3.77, 19.361]]}}], "notes_on_the_results": {"notes": ["the search could add or remove atoms at the chemical potentials given, as if from a reservoir, and the interface energy includes what that gained; had the two crystals been their only source, with pure elements left over, the same cells would give 2.44 J/m², or less if those elements reacted in turn"]}, "run_times": ["structure search with the learned potential PET-MAD (154 atoms): 948 s on 16 vCPUs (AMD EPYC).", "r²SCAN relaxation in our DFT code (154 atoms): 136 s on 16 vCPUs (AMD EPYC).", "r²SCAN single point in our DFT code (154 atoms): 414 s on 16 vCPUs (AMD EPYC)."]}